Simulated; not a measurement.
{"material": "LaGaO₃/Y₀.₅Bi₀.₅ScO₃ on Y₀.₅Bi₀.₅ScO₃(001)", "family": "junctions of perovskite oxides", "design": {"substrate": "Y0.5Bi0.5ScO3", "face": "001", "first": "LaGaO3", "second": "Y0.5Bi0.5ScO3"}, "junction": "LaGaO₃/Y₀.₅Bi₀.₅ScO₃ on Y₀.₅Bi₀.₅ScO₃(001)", "structure": "perovskite", "substrate": "Y₀.₅Bi₀.₅ScO₃", "face": "(001)", "method": {"program": "dft", "version": "0.2.0 for most permittivities and relaxations of superlattices", "settings": "PAW at 520 eV. Each layer is relaxed in r²SCAN as a strained bulk crystal. Its band edges are those of a dielectric-dependent hybrid, which is PBE0 with its share of exact exchange set once to the inverse of the layer's electronic permittivity in r²SCAN. r²SCAN adds the shifts from a finer k-mesh and from spin–orbit coupling. The potentials at the atoms of an r²SCAN superlattice line up the two layers, whose middles are held while the interfaces relax, and the barriers are the mean of its two interfaces'."}, "check_against_measurements": {"summary": "The barrier for holes was compared with five measured junctions (Schafranek et al., 2011; Treske et al., 2015; Baniecki et al., 2017; Kim et al., 2019; Hoffmann et al., 2026), which are too few for a verdict. Two of the five are photoemission values that their authors think 0.3 and 0.4 eV too small, and two more junctions were left out since laboratories disagree. Its mean error was 0.58 eV in a value, more than the measured values' mean size of 0.34 eV, and 0.43 eV in a change between two junctions, which beats predicting no change (0.73 eV) only through one of the five. Two barriers calculated as 1.1 eV were measured as 0.16 and 0.30 eV, and one calculated as −0.54 eV as 0.15 eV. HSE06, which hadn't been chosen beforehand, did better on the same five, with 0.37 eV in a value and 0.16 eV in a change. The barrier for electrons did worse than predicting no change, with a mean error of 1.2 eV on six junctions, whose values were derived from valence offsets and gaps, or from tunnelling fits that their authors call underestimates (Kim et al., 2017 and 2019; Cho et al., 2021). Alloys and the gaps are unchecked.", "properties": {"barrier for holes": {"bar": "missed, with too few cases, an error in a change of 0.43 eV, against a bar of 0.35 and 0.73 for predicting no change, and an error in a value of 0.58 eV, against a bar of 0.17", "least_change_taken_as_resolved": "0.75 eV"}}, "failed": {"barrier for electrons": "an error in a change of 0.83 eV, against a bar of 0.13 and 0.27 for predicting no change"}}, "warnings": "An alloy is one small ordered cell, the interfaces are undoped, and the atoms don't vibrate. Whether a layer could be grown, or would relax its strain, separate or take another structure, is untested. Each bulk layer keeps a centre of inversion, so a ferroelectric is calculated unpolarised. The superlattice's free planes can polarise. In five junctions with a titanate, barring their moves in the plane changed the r²SCAN line-up by up to 0.05 eV. Relaxed in the DFT code's r²SCAN, eleven alloys' lattice constants lay from 0.1% below to 0.8% above the interpolated ones, so an alloy's strains can be out by that much. Two B cations in equal amounts are in rock-salt order, whose gap may be far from a random alloy's. The layers share an AO plane at one interface and a BO₂ plane at the other, and the barriers are the mean of the two. Those planes leave no charge even where the cations' valences differ, so any electron gas is left out.", "definitions": "The barrier for electrons is the second layer's conduction edge less the first's, and that for holes is the first's valence edge less the second's. Of the four methods, the last is the result, and the only one that the check against measurements speaks of. The substrate only sets the lattice in the plane. Strain is positive under tension, against a lattice that in an alloy is interpolated linearly between calculated ones.", "barriers_from_the_first_layer_into_the_second_eV": {"r²SCAN": {"electrons": 0.223, "holes": -0.56}, "HSE06": {"electrons": 0.254, "holes": -0.842}, "dielectric-dependent hybrid": {"electrons": 0.228, "holes": -0.901}, "that hybrid with spin–orbit coupling": {"electrons": -0.383, "holes": -0.897}}, "calculated_alignment": "straddling (type I)", "layers": [{"material": "LaGaO₃", "is_an_ordered_model_of_an_alloy": false, "strains_along_the_cell_vectors_in_the_plane_percent": [2.31, 2.31], "principal_strains_in_the_plane_percent": [2.31, 2.31], "strain_along_the_growth_percent": -1.99, "mean_bonds_A": {"Ga–O": 2.001}, "mean_B_O_B_angles_degrees": {"in the plane": 159.7, "across the plane": 154.9}, "electronic_permittivity_r2scan": 4.65, "share_of_exact_exchange": 0.215, "orbitals_of_the_edges_r2scan": {"valence": {"O 2p": 0.936, "La 5p": 0.015, "La 5d": 0.034, "La 4f": 0.009}, "conduction": {"O 2s": 0.249, "O 2p": 0.102, "Ga 4s": 0.511, "La 5s": 0.013, "La 6s": 0.078, "La 5d": 0.04, "La 4f": 0.006}}, "gap_eV": {"r²SCAN": 4.079, "HSE06": 5.101, "dielectric-dependent hybrid": 5.478, "that hybrid with spin–orbit coupling": 5.478}, "structure_before_relaxing_A": {"symbols": ["O", "O", "O", "O", "O", "O", "O", "O", "O", "O", "O", "O", "Ga", "Ga", "Ga", "Ga", "La", "La", "La", "La"], "cell": [[5.636, 0.0, 0.0], [0.0, 5.636, 0.0], [0.0, 0.0, 7.684198]], "positions": [[1.2681, 1.5499, -0.192127], [4.0861, 1.2681, 0.192127], [1.5499, 4.3679, -0.192127], [4.3679, 4.0861, 0.192127], [0.281767, 0.0, 1.921049], [2.536233, 2.818, 1.921049], [1.2681, 1.5499, 4.034226], [4.0861, 1.2681, 3.649972], [1.5499, 4.3679, 4.034226], [4.3679, 4.0861, 3.649972], [-0.281767, 0.0, 5.763148], [3.099767, 2.818, 5.763148], [0.0, 0.0, 0.0], [2.818, 2.818, 0.0], [0.0, 0.0, 3.842099], [2.818, 2.818, 3.842099], [2.818, 0.0, 1.921049], [0.0, 2.818, 1.921049], [2.818, 0.0, 5.763148], [0.0, 2.818, 5.763148]]}, "structure_after_relaxing_A": {"symbols": ["O", "O", "O", "O", "O", "O", "O", "O", "O", "O", "O", "O", "Ga", "Ga", "Ga", "Ga", "La", "La", "La", "La"], "cell": [[5.636, 0.0, 0.0], [0.0, 5.636, 0.0], [0.0, 0.0, 7.635012]], "positions": [[1.271701, 1.552169, 7.338439], [4.089701, 1.265831, 0.296573], [1.546299, 4.370169, 7.338439], [4.364299, 4.083831, 0.296573], [0.417716, 0.075503, 1.908753], [2.400284, 2.893503, 1.908753], [1.271701, 1.552169, 4.114079], [4.089701, 1.265831, 3.520933], [1.546299, 4.370169, 4.114079], [4.364299, 4.083831, 3.520933], [5.218284, -0.075503, 5.726259], [3.235716, 2.742497, 5.726259], [0.0, 0.0, 0.0], [2.818, 2.818, 0.0], [0.0, 0.0, 3.817506], [2.818, 2.818, 3.817506], [2.847945, -0.148294, 1.908753], [-0.029945, 2.669706, 1.908753], [2.788055, 0.148294, 5.726259], [0.029945, 2.966294, 5.726259]]}}, {"material": "Y₀.₅Bi₀.₅ScO₃", "is_an_ordered_model_of_an_alloy": true, "strains_along_the_cell_vectors_in_the_plane_percent": [0.0, 0.0], "principal_strains_in_the_plane_percent": [-0.0, -0.0], "strain_along_the_growth_percent": -0.07, "mean_bonds_A": {"Sc–O": 2.11}, "mean_B_O_B_angles_degrees": {"in the plane": 142.5, "across the plane": 140.0}, "electronic_permittivity_r2scan": 5.16, "share_of_exact_exchange": 0.194, "orbitals_of_the_edges_r2scan": {"valence": {"O 2p": 0.822, "Bi 6s": 0.172}, "conduction": {"O 2s": 0.056, "O 2p": 0.095, "Sc 4s": 0.007, "Sc 3d": 0.359, "Y 4d": 0.122, "Bi 6p": 0.359}}, "gap_eV": {"r²SCAN": 3.743, "HSE06": 4.513, "dielectric-dependent hybrid": 4.805, "that hybrid with spin–orbit coupling": 4.198}, "structure_before_relaxing_A": {"symbols": ["O", "O", "O", "O", "O", "O", "O", "O", "O", "O", "O", "O", "Sc", "Sc", "Sc", "Sc", "Y", "Bi", "Y", "Bi"], "cell": [[5.636, 0.0, 0.0], [0.0, 5.636, 0.0], [0.0, 0.0, 7.97]], "positions": [[1.2681, 1.5499, -0.199263], [4.0861, 1.2681, 0.199263], [1.5499, 4.3679, -0.199263], [4.3679, 4.0861, 0.199263], [0.281782, 0.0, 1.9925], [2.536218, 2.818, 1.9925], [1.2681, 1.5499, 4.184263], [4.0861, 1.2681, 3.785737], [1.5499, 4.3679, 4.184263], [4.3679, 4.0861, 3.785737], [-0.281782, 0.0, 5.9775], [3.099782, 2.818, 5.9775], [0.0, 0.0, 0.0], [2.818, 2.818, 0.0], [0.0, 0.0, 3.985], [2.818, 2.818, 3.985], [2.818, 0.0, 1.9925], [0.0, 2.818, 1.9925], [2.818, 0.0, 5.9775], [0.0, 2.818, 5.9775]]}, "structure_after_relaxing_A": {"symbols": ["O", "O", "O", "O", "O", "O", "O", "O", "O", "O", "O", "O", "Sc", "Sc", "Sc", "Sc", "Y", "Bi", "Y", "Bi"], "cell": [[5.636, 0.0, 0.0], [0.0, 5.636, 0.0], [0.0, 0.0, 7.964736]], "positions": [[1.123865, 1.694294, 7.437643], [3.861605, 1.060082, 0.471636], [1.774395, 4.575918, 7.4931], [4.512135, 3.941706, 0.527093], [0.709689, 0.172052, 1.991184], [2.164325, 3.122203, 1.991184], [1.123865, 1.694294, 4.509461], [3.861605, 1.060082, 3.510732], [1.774395, 4.575918, 4.454004], [4.512135, 3.941706, 3.455275], [4.926311, -0.172052, 5.973552], [3.471675, 2.513797, 5.973552], [-0.0, 0.0, 0.0], [2.818, 2.818, 0.0], [-0.0, 0.0, 3.982368], [2.818, 2.818, 3.982368], [2.880397, -0.291372, 1.991184], [-0.080219, 2.599285, 1.991184], [2.755603, 0.291372, 5.973552], [0.080219, 3.036715, 5.973552]]}}], "superlattice": {"thicknesses_A": {"LaGaO₃": 21.0, "Y₀.₅Bi₀.₅ScO₃": 25.9}, "atoms_held": [1, 3, 6, 8, 11, 14, 17, 20, 23, 26, 29, 31, 34, 36, 39, 42, 45, 48, 51, 53, 56, 59, 63, 66, 70, 73, 76, 79, 82, 85, 89, 92, 95, 98, 102, 105, 108, 111, 115, 118], "structure_before_relaxing_A": {"symbols": ["O", "O", "O", "O", "O", "O", "O", "O", "O", "O", "O", "O", "O", "O", "O", "O", "O", "O", "O", "O", "O", "O", "O", "O", "O", "O", "O", "O", "O", "O", "O", "O", "O", "Ga", "Ga", "Ga", "Ga", "Ga", "Ga", "Ga", "Ga", "Ga", "Ga", "Ga", "La", "La", "La", "La", "La", "La", "La", "La", "La", "La", "La", "O", "O", "O", "O", "O", "O", "O", "O", "O", "O", "O", "O", "O", "O", "O", "O", "O", "O", "O", "O", "O", "O", "O", "O", "O", "O", "O", "O", "O", "O", "O", "O", "O", "O", "O", "O", "O", "O", "O", "Sc", "Sc", "Sc", "Sc", "Sc", "Sc", "Sc", "Sc", "Sc", "Sc", "Sc", "Sc", "Sc", "Y", "Y", "Y", "Bi", "Bi", "Bi", "Y", "Y", "Y", "Y", "Bi", "Bi", "Bi"], "cell": [[5.636, 0.0, 0.0], [0.0, 5.636, 0.0], [0.0, 0.0, 46.881675]], "positions": [[1.271701, 1.552169, 46.585102], [1.271701, 1.552169, 7.338439], [1.271701, 1.552169, 14.973451], [4.089701, 1.265831, 7.931585], [4.089701, 1.265831, 15.566597], [1.546299, 4.370169, 46.585102], [1.546299, 4.370169, 7.338439], [1.546299, 4.370169, 14.973451], [4.364299, 4.083831, 7.931585], [4.364299, 4.083831, 15.566597], [0.417716, 0.075503, 1.908753], [0.417716, 0.075503, 9.543765], [0.417716, 0.075503, 17.178777], [2.400284, 2.893503, 1.908753], [2.400284, 2.893503, 9.543765], [2.400284, 2.893503, 17.178777], [1.271701, 1.552169, 4.114079], [1.271701, 1.552169, 11.749091], [1.271701, 1.552169, 19.384103], [4.089701, 1.265831, 3.520933], [4.089701, 1.265831, 11.155945], [4.089701, 1.265831, 18.790957], [1.546299, 4.370169, 4.114079], [1.546299, 4.370169, 11.749091], [1.546299, 4.370169, 19.384103], [4.364299, 4.083831, 3.520933], [4.364299, 4.083831, 11.155945], [4.364299, 4.083831, 18.790957], [5.218284, 5.560497, 5.726259], [5.218284, 5.560497, 13.361271], [3.235716, 2.742497, 5.726259], [3.235716, 2.742497, 13.361271], [3.235716, 2.742497, 20.996283], [0.0, 0.0, -0.0], [0.0, 0.0, 7.635012], [0.0, 0.0, 15.270024], [2.818, 2.818, 7.635012], [2.818, 2.818, 15.270024], [0.0, 0.0, 3.817506], [0.0, 0.0, 11.452518], [0.0, 0.0, 19.08753], [2.818, 2.818, 3.817506], [2.818, 2.818, 11.452518], [2.818, 2.818, 19.08753], [2.847945, 5.487706, 1.908753], [2.847945, 5.487706, 9.543765], [2.847945, 5.487706, 17.178777], [5.606055, 2.669706, 1.908753], [5.606055, 2.669706, 9.543765], [5.606055, 2.669706, 17.178777], [2.788055, 0.148294, 5.726259], [2.788055, 0.148294, 13.361271], [0.029945, 2.966294, 5.726259], [0.029945, 2.966294, 13.361271], [0.029945, 2.966294, 20.996283], [1.123865, 1.694294, 22.460374], [1.123865, 1.694294, 30.42511], [1.123865, 1.694294, 38.389846], [3.861605, 1.060082, 23.459103], [3.861605, 1.060082, 31.423839], [3.861605, 1.060082, 39.388575], [3.861605, 1.060082, 0.471636], [1.774395, 4.575918, 22.515831], [1.774395, 4.575918, 30.480567], [1.774395, 4.575918, 38.445303], [4.512135, 3.941706, 23.51456], [4.512135, 3.941706, 31.479296], [4.512135, 3.941706, 39.444032], [4.512135, 3.941706, 0.527093], [0.709689, 0.172052, 24.978651], [0.709689, 0.172052, 32.943387], [0.709689, 0.172052, 40.908123], [2.164325, 3.122203, 24.978651], [2.164325, 3.122203, 32.943387], [2.164325, 3.122203, 40.908123], [1.123865, 1.694294, 27.496928], [1.123865, 1.694294, 35.461664], [1.123865, 1.694294, 43.4264], [3.861605, 1.060082, 26.498199], [3.861605, 1.060082, 34.462935], [3.861605, 1.060082, 42.427671], [1.774395, 4.575918, 27.441471], [1.774395, 4.575918, 35.406207], [1.774395, 4.575918, 43.370943], [4.512135, 3.941706, 26.442742], [4.512135, 3.941706, 34.407478], [4.512135, 3.941706, 42.372214], [4.926311, 5.463948, 20.996283], [4.926311, 5.463948, 28.961019], [4.926311, 5.463948, 36.925755], [4.926311, 5.463948, 44.890491], [3.471675, 2.513797, 28.961019], [3.471675, 2.513797, 36.925755], [3.471675, 2.513797, 44.890491], [0.0, 0.0, 22.987467], [0.0, 0.0, 30.952203], [0.0, 0.0, 38.916939], [2.818, 2.818, 22.987467], [2.818, 2.818, 30.952203], [2.818, 2.818, 38.916939], [2.818, 2.818, 0.0], [0.0, 0.0, 26.969835], [0.0, 0.0, 34.934571], [0.0, 0.0, 42.899307], [2.818, 2.818, 26.969835], [2.818, 2.818, 34.934571], [2.818, 2.818, 42.899307], [2.880397, 5.344628, 24.978651], [2.880397, 5.344628, 32.943387], [2.880397, 5.344628, 40.908123], [5.555781, 2.599285, 24.978651], [5.555781, 2.599285, 32.943387], [5.555781, 2.599285, 40.908123], [2.755603, 0.291372, 20.996283], [2.755603, 0.291372, 28.961019], [2.755603, 0.291372, 36.925755], [2.755603, 0.291372, 44.890491], [0.080219, 3.036715, 28.961019], [0.080219, 3.036715, 36.925755], [0.080219, 3.036715, 44.890491]]}, "structure_after_relaxing_A": {"symbols": ["O", "O", "O", "O", "O", "O", "O", "O", "O", "O", "O", "O", "O", "O", "O", "O", "O", "O", "O", "O", "O", "O", "O", "O", "O", "O", "O", "O", "O", "O", "O", "O", "O", "Ga", "Ga", "Ga", "Ga", "Ga", "Ga", "Ga", "Ga", "Ga", "Ga", "Ga", "La", "La", "La", "La", "La", "La", "La", "La", "La", "La", "La", "O", "O", "O", "O", "O", "O", "O", "O", "O", "O", "O", "O", "O", "O", "O", "O", "O", "O", "O", "O", "O", "O", "O", "O", "O", "O", "O", "O", "O", "O", "O", "O", "O", "O", "O", "O", "O", "O", "O", "Sc", "Sc", "Sc", "Sc", "Sc", "Sc", "Sc", "Sc", "Sc", "Sc", "Sc", "Sc", "Sc", "Y", "Y", "Y", "Bi", "Bi", "Bi", "Y", "Y", "Y", "Y", "Bi", "Bi", "Bi"], "cell": [[5.636, 0.0, 0.0], [0.0, 5.636, 0.0], [0.0, 0.0, 46.881675]], "positions": [[1.127118, 1.629836, 46.43282], [1.271701, 1.552169, 7.338439], [1.277589, 1.542125, 14.977844], [4.089701, 1.265831, 7.931585], [4.089632, 1.263558, 15.56327], [1.677724, 4.575945, 46.419965], [1.546299, 4.370169, 7.338439], [1.534425, 4.355117, 14.971827], [4.364299, 4.083831, 7.931585], [4.358599, 4.07942, 15.558849], [0.455884, 0.099416, 1.873663], [0.417716, 0.075503, 9.543765], [0.424748, 0.072586, 17.19393], [2.391164, 2.904377, 1.927558], [2.400284, 2.893503, 9.543765], [2.390904, 2.908784, 17.201958], [1.27894, 1.536087, 4.125587], [1.271701, 1.552169, 11.749091], [1.261545, 1.563006, 19.433569], [4.096039, 1.259454, 3.523196], [4.089701, 1.265831, 11.155945], [4.055545, 1.221419, 18.754061], [1.540124, 4.36289, 4.132438], [1.546299, 4.370169, 11.749091], [1.670429, 4.475251, 19.468241], [4.372818, 4.076414, 3.517967], [4.364299, 4.083831, 11.155945], [4.448837, 4.016684, 18.749711], [5.215699, 5.556073, 5.725851], [5.218284, 5.560497, 13.361271], [3.237145, 2.741136, 5.726528], [3.235716, 2.742497, 13.361271], [3.312271, 2.590207, 20.977332], [-0.044013, 0.003918, -0.102314], [0.0, 0.0, 7.635012], [-0.002051, -0.013419, 15.27559], [2.818, 2.818, 7.635012], [2.817025, 2.814421, 15.274497], [0.009911, -0.017208, 3.807876], [0.0, 0.0, 11.452518], [-0.031548, 0.02162, 19.111209], [2.81143, 2.818386, 3.826206], [2.818, 2.818, 11.452518], [2.859653, 2.836625, 19.101912], [2.852692, 5.478572, 1.925501], [2.847945, 5.487706, 9.543765], [2.84141, 5.472321, 17.195985], [5.60997, 2.609355, 1.934853], [5.606055, 2.669706, 9.543765], [5.606294, 2.637959, 17.143658], [2.791437, 0.145881, 5.733055], [2.788055, 0.148294, 13.361271], [0.029852, 2.96308, 5.731528], [0.029945, 2.966294, 13.361271], [0.055267, 3.069247, 20.937126], [1.1467, 1.690942, 22.513363], [1.123865, 1.694294, 30.42511], [1.126545, 1.692847, 38.383147], [3.870864, 1.063172, 23.417397], [3.861605, 1.060082, 31.423839], [3.865112, 1.066341, 39.391925], [4.020751, 1.139816, 0.3143], [1.750765, 4.5733, 22.47457], [1.774395, 4.575918, 30.480567], [1.772726, 4.576536, 38.440469], [4.550086, 3.925289, 23.431383], [4.512135, 3.941706, 31.479296], [4.50943, 3.94614, 39.444291], [4.536883, 3.999957, 0.297622], [0.71945, 0.171367, 24.98809], [0.709689, 0.172052, 32.943387], [0.714231, 0.174676, 40.905365], [2.164335, 3.154011, 24.972371], [2.164325, 3.122203, 32.943387], [2.153354, 3.125814, 40.896585], [1.129798, 1.699357, 27.498545], [1.123865, 1.694294, 35.461664], [1.135255, 1.684566, 43.445605], [3.857425, 1.074329, 26.486462], [3.861605, 1.060082, 34.462935], [3.86064, 1.057214, 42.431194], [1.759128, 4.573637, 27.457829], [1.774395, 4.575918, 35.406207], [1.777074, 4.579423, 43.366714], [4.496426, 3.97022, 26.402571], [4.512135, 3.941706, 34.407478], [4.501788, 3.953993, 42.368604], [5.011802, 5.511869, 20.982268], [4.922117, 5.46816, 28.957411], [4.926311, 5.463948, 36.925755], [4.963774, 5.472299, 44.89874], [3.472211, 2.521072, 28.956108], [3.471675, 2.513797, 36.925755], [3.44569, 2.522498, 44.842119], [0.040691, 0.032665, 23.004813], [0.0, 0.0, 30.952203], [0.003112, 0.003544, 38.917739], [2.792828, 2.823867, 22.980748], [2.818, 2.818, 30.952203], [2.814214, 2.819548, 38.913849], [2.86055, 2.850554, -0.083683], [-0.002296, 0.013381, 26.969536], [0.0, 0.0, 34.934571], [0.014009, 0.007726, 42.893019], [2.821971, 2.832665, 26.966791], [2.818, 2.818, 34.934571], [2.795937, 2.815247, 42.878314], [2.895706, 5.366962, 24.963285], [2.880397, 5.344628, 32.943387], [2.887233, 5.345124, 40.908021], [5.564438, 2.628139, 24.948174], [5.555781, 2.599285, 32.943387], [5.540545, 2.60808, 40.913399], [2.748758, 0.315051, 20.965622], [2.752107, 0.29813, 28.960623], [2.755603, 0.291372, 36.925755], [2.743714, 0.299058, 44.867811], [0.092531, 3.042454, 28.96143], [0.080219, 3.036715, 36.925755], [0.053881, 3.053836, 44.950167]]}}, "run_times": ["r²SCAN relaxation of a strained layer in the DFT code, 4 runs (20 atoms): 39 to 64 s each on 16 vCPUs (AMD EPYC, Intel Xeon).", "r²SCAN bands and permittivity of a strained layer in the DFT code, 2 runs (20 atoms): 79 to 162 s each on 16 vCPUs (Intel Xeon).", "r²SCAN, HSE06, dielectric-dependent hybrid and spin–orbit levels of a strained layer in the DFT code, 2 runs (20 atoms): 159 to 180 s each on 16 vCPUs (Intel Xeon).", "r²SCAN relaxation of the superlattice (120 atoms): 303 s on 16 vCPUs (Intel Xeon)."]}